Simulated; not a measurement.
{"formula": "Fe2CoRh", "space_group": "P4/mmm", "property": "magnetic ground state among collinear orders", "method": {"name": "r²SCAN", "program": "dft", "known_error": "On metals of V to Ni other than oxides and halides in our tests, it told rightly whether a magnet has a net moment or is an antiferromagnet in 82 of 96, made strong magnets' net moments 14% too large on average, and gave moments to 13 of 22 that have no magnetic order. Its competing phases and elements may have used any of our builds. Put on one zero, their energies agreed within 0.13 meV per atom in nine of ten, but about one magnetic run in fifty ended in another state."}, "notes": ["The moments are spins alone, and a site's is that within a sphere whose radius is about 0.4 of its atom's shortest bond.", "Moments that are too large can reverse the polarisation's sign, as they do in iron.", "r²SCAN puts the magnetic metals Cr, Fe and Co too low in energy beside many of their compounds, so one that has been made can seem unstable, most of all where that element is among its competing phases.", "In our tests r²SCAN made most magnetic metals' net moments too large, a few by over half. A weak moment can be several times too large, and even a large one may not be real."], "caution": "Some of these results are doubtful; see the notes after them.", "structure": {"cell": {"a": 4.134, "c": 2.937}, "sites": [["Fe", "2e", 0, 0.5, 0.5], ["Co", "1a", 0, 0, 0], ["Rh", "1c", 0.5, 0.5, 0]], "relaxed_in": "r²SCAN", "starting_structure": "a calculated one from the Alexandria database"}, "values": {"magnetic_order": "ferromagnetic", "kind_of_order_is_decided_in_this_method": true, "net_moment_μB_per_formula_unit": 9.24, "magnetisation_T": 2.15, "site_moments_μB": {"Fe": 3.28, "Co": 2.01, "Rh": 1.04}, "spin_polarisation_at_fermi_level_percent": -53, "list_of_orders": [{"order": "parallel spins", "energy_meV_per_magnetic_atom": 0}, {"order": "spins opposed in 1/4 of the Co–Fe pairs at 2.53 Å and 1/4 of the Fe–Fe pairs at 2.92 Å", "energy_meV_per_magnetic_atom": 208}, {"order": "spins opposed in 1/4 of the Co–Fe pairs at 2.53 Å and half of the Fe–Fe pairs at 2.92 Å", "energy_meV_per_magnetic_atom": 214}, {"order": "Co opposed to Fe (spins opposed in all of the Co–Fe pairs at 2.53 Å and none of the Fe–Fe pairs at 2.92 Å) (1.5 μB on Co)", "energy_meV_per_magnetic_atom": 486}]}, "ground_state": {"method": "r²SCAN", "program": "dft", "energy_above_hull_meV_per_atom": 36}, "notes_on_the_results": {"notes": ["By their coarse meshes of k-points, the list's energies can be several meV off.", "The polarisation is averaged over about 0.1 eV, and is negative since it favours the minority spin.", "This is the lowest state found from 12 collinear starts. The list's distances and energies, per Fe or Co atom, are from rougher runs with fewer k-points, on the structure relaxed from parallel spins. With the two compared states relaxed and with the full k-points, the best other state of short period (spins opposed in 1/4 of the Co–Fe pairs at 2.53 Å and half of Fe–Fe at 2.92 Å) lies 197 meV per Fe or Co atom higher. An order that turns over less often, as with two layers up and two down, or unevenly, as with one spin in four, lies closer to parallel spins, at +182 meV per Fe or Co atom with the full k-points, but isn't counted as the best other state. The list leaves out further states, from +272 up.", "The ground state leaves out spin–orbit coupling, which is strong on Rh, and can change or remove the moments, and with them the order and any gap."]}}